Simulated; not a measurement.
{"formula": "La", "space_group": "P6_3/mmc", "property": "magnetic moments under pressure", "method": {"name": "r²SCAN, from cells of slightly less and more volume with the shape and atoms relaxed, at 0 K", "program": "dft", "known_error": "In our tests of r²SCAN on three strongly magnetic metals, the net moment's fall with pressure was within 12% of the measured one in two of them, but three times too small in YFe₂, and in 29 crystals whose d ln m/d ln V was 1 or more, another meta-GGA found no magnetic order in half, and typically differed by a factor of two in the rest."}, "caution": "The crystal's structure or ground state is in some doubt; see the notes after the results.", "structure": {"cell": {"a": 3.824, "c": 6.171}, "sites": [["La", "2c", "1/3", "2/3", 0.25]], "relaxed_in": "r²SCAN", "starting_structure": "a calculated one from the Open Quantum Materials Database"}, "values": {"hydrostatic_bulk_modulus_GPa": 21.5}, "measured": ["Measured on La (hexagonal, P63/mmc): bulk modulus 28 GPa.", "Measured on La (dhcp, P63/mmc): bulk modulus 27.9 GPa (300 K).", "Measured on La (α, P63/mmc): bulk modulus 27.9 GPa (298 K)."], "ground_state": {"method": "r²SCAN", "program": "dft", "energy_above_hull_meV_per_atom": 14, "magnetic_order": "antiferromagnetic"}, "notes_on_the_results": {"notes": ["With 2% less and more volume (steps of 0.02 in ln V), and the shape and atoms relaxed, in the same magnetic order, the pressure changes by +0.43 and −0.43 GPa, which is a bulk modulus of 21.5 GPa. Each 1% of volume changes a by 0.33% and c by 0.33%.", "The integral of the spin density's size, which is 0.61 μB per atom, changes by −5.63% when squeezed and by +4.83% when stretched, so d ln m/d ln V is 2.61.", "The remaining notes are on the crystal's structure and ground state.", "The crystal's relaxation began in space group Cmcm with 2 atoms in the primitive cell, and ended within 0.03 Å of the higher symmetry of space group P6_3/mmc.", "Another structure of this formula, a measured one (COD 9008525) in space group P6_3/mmc too but with its atoms arranged differently, lies 13 meV per atom below the crystal.", "DFT often gives a metal weak moments that the real one lacks, so this one's may not be real.", "In its magnetic order, a distortion shifts atoms by up to 0.02 Å, which is averaged out in the structure that is given."]}, "run_times": {"this_property": ["r²SCAN relaxation in a fixed cell, 7 runs (4 atoms, 1,445 k-points, spin-polarised): from 30 s (1 step) to 2.3 min (3 steps) on 16 vCPUs, summing to 9.0 min."]}}